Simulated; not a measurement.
{"material": "amorphous In₆₉Ge₁₇Al₁₄ oxide", "family": "amorphous oxide semiconductors", "design": {"base": "In", "second": "Ge", "second_percent": 17, "third": "Al", "third_percent": 14, "fourth": null, "fourth_percent": 0}, "nominal_atomic_percent": {"Al": 5.42, "Ge": 6.58, "In": 26.69, "O": 61.32}, "method": "One cell of this glass, which learned potentials quenched from the melt and DFT then relaxed. One cell's values scatter about the glass's. Springs kept the hot anions from pairing. So fast a quench leaves more disorder than a real glass has, and the composition may really crystallise or unmix. VASP then calculated the cells in r²SCAN+rVV10 at one k-point, without spin. A cell counts as relaxed if no force is over 0.15 eV/Å. A learned potential proposes how the ions follow a strain or a field, and directions in which it slides are pinned. That can leave one cell's modulus a fifth too high. The moduli are Voigt's averages, an upper bound. Neighbours are counted within 1.32 times the cation's usual distance to its three nearest anions, and their means are over the cations. The mean bond length averages each kind of bond's median. The formation energy is from the elements' crystals and molecules, whose runs had their own cutoff and k-meshes, with no correction. The electrons' responses are plain r²SCAN's. The spectrum is of independent electrons on a finer mesh, with the empty bands raised by HSE06's shift. Tauc's line is fitted where α is 30,000 to 200,000 per cm, and no gap is given where it ends well below the cells' lowest transitions. The index is at 633 nm, from ε∞ in a finite field, with that spectrum's dispersion.", "check_against_measurements": {"summary": "Against measurements on dense films and bulk glasses of oxides and oxynitrides, this method's mean error, and its root-mean-square error in a change, were: density 1% low and 5% (45 cases); Young's modulus 18% low and 21% (29 cases); index 1% high and 3% (34 cases); dielectric constant κ 3% low and 37% (76 cases); Tauc gap 13% low and 23% (31 cases, and 1 with no value). Over amorphous materials of all sorts, they were 1% high and 2% for 50 bond lengths, and 1% high and 13% for 53 coordination numbers. No formation energy or thermal conductivity was compared.", "properties": {"density": {"bar": "met", "least_change_taken_as_resolved": "12%"}, "Young's modulus": {"bar": "missed, with an error in a change of 21% (23% among films), against a bar of 11% and 64% for predicting no change", "least_change_taken_as_resolved": "26%"}, "refractive index": {"bar": "missed, with an error in a change of 4.1% among films, against a bar of 3.5% and 19% for predicting no change", "least_change_taken_as_resolved": "7%"}, "dielectric constant κ": {"bar": "missed, with an error in a change of 37% (45% among films), against a bar of 15% and 90% for predicting no change", "least_change_taken_as_resolved": "57%"}, "mean bond length": {"bar": "missed, with an error in a change of 2.7% among films, against a bar of 2% and 22% for predicting no change", "least_change_taken_as_resolved": "4%"}, "mean coordination number": {"bar": "missed, with an error in a change of 13% (15% among films), against a bar of 10% and 69% for predicting no change", "least_change_taken_as_resolved": "17%"}}}, "atoms_in_the_cell": {"Al": 5, "Ge": 7, "In": 27, "O": 62}, "density_g_per_cm3": 5.975, "youngs_modulus_gpa": 104.956, "mean_coordination": 5.231, "mean_bond_length_angstrom": 2.057, "formation_energy_ev_per_atom": -1.955, "bulk_modulus_gpa": 111.338, "shear_modulus_gpa": 39.079, "failures": [], "structure_from_the_learned_potential": {"cubic_cell_side_angstrom": 10.983, "positions_angstrom": {"Al": [[7.893, 6.127, 1.358], [4.766, 4.625, 0.234], [7.599, 0.199, 9.68], [9.692, 1.79, 8.12], [3.503, 3.02, 6.926]], "Ge": [[2.454, 5.289, 2.646], [7.181, 6.24, 9.628], [8.531, 8.701, 7.902], [2.64, 0.937, 9.322], [10.104, 2.232, 5.112], [4.28, 9.937, 3.68], [6.124, 5.565, 4.986]], "In": [[7.103, 0.695, 3.642], [2.185, 9.063, 7.782], [3.679, 7.345, 4.982], [0.164, 8.52, 5.321], [1.169, 4.098, 9.0], [0.044, 8.027, 1.857], [6.81, 2.812, 5.979], [1.09, 5.466, 5.923], [1.407, 2.151, 1.197], [10.614, 4.827, 1.193], [10.327, 10.971, 2.543], [9.154, 5.385, 4.136], [5.017, 1.181, 0.833], [8.13, 2.665, 1.297], [4.166, 6.055, 8.193], [10.437, 6.935, 9.436], [10.755, 10.176, 10.277], [4.323, 2.356, 3.738], [1.782, 0.883, 5.497], [6.333, 2.753, 9.049], [4.981, 7.297, 1.912], [7.598, 9.621, 1.526], [5.52, 10.617, 6.84], [7.475, 8.536, 5.056], [5.248, 9.238, 9.809], [2.447, 6.995, 10.782], [8.979, 4.642, 7.613]], "O": [[1.918, 2.382, 10.078], [1.973, 7.488, 6.126], [6.319, 5.561, 0.331], [2.61, 5.455, 4.363], [10.418, 3.967, 5.224], [7.702, 4.766, 5.849], [2.52, 4.46, 7.396], [7.585, 1.879, 10.473], [5.619, 3.901, 4.584], [3.61, 5.253, 10.044], [3.318, 0.32, 4.109], [10.262, 2.86, 1.02], [7.693, 9.368, 9.371], [9.291, 8.587, 6.211], [10.244, 8.821, 8.616], [4.131, 8.176, 0.279], [10.784, 6.546, 4.67], [2.92, 2.649, 5.306], [8.091, 9.831, 3.643], [7.241, 4.668, 8.858], [10.877, 5.645, 7.723], [9.6, 9.442, 1.01], [8.477, 0.746, 2.01], [9.67, 6.454, 2.106], [5.107, 6.452, 3.785], [5.06, 6.264, 6.315], [7.028, 7.648, 1.707], [5.514, 10.437, 2.545], [1.476, 10.627, 9.069], [5.076, 9.225, 5.126], [6.414, 10.579, 0.07], [5.166, 3.302, 7.366], [0.656, 5.483, 10.469], [7.034, 9.175, 6.935], [2.518, 7.282, 8.721], [5.767, 7.174, 9.148], [5.081, 3.01, 10.71], [10.676, 1.515, 6.62], [2.96, 1.482, 7.658], [10.292, 3.282, 8.788], [5.806, 1.079, 5.29], [8.661, 6.31, 10.702], [9.373, 0.435, 9.174], [6.124, 2.129, 2.416], [6.358, 0.677, 8.454], [1.312, 4.031, 2.254], [3.984, 5.2, 1.743], [7.482, 6.639, 4.33], [0.205, 1.365, 4.006], [8.379, 6.898, 8.268], [0.664, 0.263, 0.957], [4.212, 9.538, 8.005], [8.194, 2.547, 7.508], [8.435, 2.06, 4.649], [1.73, 6.675, 1.832], [3.912, 0.253, 10.286], [8.167, 4.553, 2.26], [0.24, 9.318, 3.42], [3.485, 8.475, 3.129], [0.659, 8.183, 10.821], [3.368, 2.06, 1.906], [1.343, 10.031, 6.176]]}}, "structure_relaxed_by_dft": {"cubic_cell_side_angstrom": 10.958, "positions_angstrom": {"Al": [[7.869, 6.108, 1.352], [4.766, 4.59, 0.242], [7.601, 0.177, 9.649], [9.688, 1.78, 8.084], [3.506, 3.034, 6.906]], "Ge": [[2.45, 5.258, 2.667], [7.176, 6.237, 9.597], [8.553, 8.69, 7.867], [2.639, 0.941, 9.308], [10.079, 2.243, 5.072], [4.224, 9.929, 3.659], [6.115, 5.557, 4.975]], "In": [[7.073, 0.677, 3.632], [2.114, 9.025, 7.792], [3.668, 7.347, 4.998], [0.169, 8.516, 5.309], [1.197, 4.09, 8.985], [0.059, 8.01, 1.87], [6.793, 2.805, 5.958], [1.092, 5.456, 5.918], [1.397, 2.14, 1.212], [10.588, 4.811, 1.204], [10.311, 0.0, 2.516], [9.141, 5.395, 4.12], [5.011, 1.154, 0.845], [8.1, 2.656, 1.296], [4.172, 6.046, 8.175], [10.425, 6.912, 9.421], [10.73, 10.133, 10.238], [4.299, 2.371, 3.728], [1.762, 0.904, 5.503], [6.336, 2.739, 9.027], [4.947, 7.292, 1.922], [7.593, 9.579, 1.496], [5.484, 10.576, 6.834], [7.412, 8.518, 5.058], [5.164, 9.226, 9.805], [2.428, 6.941, 10.77], [8.973, 4.634, 7.583]], "O": [[1.933, 2.393, 10.073], [1.959, 7.468, 6.135], [6.321, 5.523, 0.32], [2.614, 5.443, 4.385], [10.393, 3.977, 5.221], [7.682, 4.761, 5.836], [2.536, 4.471, 7.378], [7.579, 1.851, 10.449], [5.578, 3.896, 4.58], [3.622, 5.22, 10.014], [3.286, 0.347, 4.115], [10.229, 2.84, 1.025], [7.787, 9.332, 9.376], [9.256, 8.634, 6.159], [10.315, 8.781, 8.527], [4.081, 8.152, 0.294], [10.767, 6.55, 4.657], [2.897, 2.672, 5.296], [8.026, 9.778, 3.616], [7.236, 4.656, 8.833], [10.867, 5.634, 7.709], [9.594, 9.414, 1.0], [8.453, 0.735, 2.005], [9.642, 6.45, 2.099], [5.084, 6.449, 3.779], [5.077, 6.277, 6.312], [6.989, 7.625, 1.68], [5.455, 10.418, 2.508], [1.452, 10.632, 9.037], [5.045, 9.213, 5.105], [6.399, 10.525, 0.048], [5.166, 3.316, 7.354], [0.668, 5.451, 10.46], [6.987, 9.118, 6.96], [2.52, 7.251, 8.718], [5.76, 7.19, 9.14], [5.071, 2.971, 10.683], [10.662, 1.507, 6.575], [2.97, 1.499, 7.647], [10.302, 3.268, 8.74], [5.785, 1.067, 5.285], [8.655, 6.298, 10.677], [9.366, 0.429, 9.13], [6.111, 2.13, 2.418], [6.35, 0.656, 8.429], [1.29, 4.007, 2.291], [3.971, 5.171, 1.741], [7.47, 6.633, 4.302], [0.215, 1.394, 3.959], [8.382, 6.881, 8.234], [0.681, 0.249, 0.934], [4.154, 9.523, 7.994], [8.186, 2.536, 7.479], [8.407, 2.061, 4.617], [1.721, 6.643, 1.847], [3.884, 0.22, 10.29], [8.158, 4.539, 2.258], [0.244, 9.324, 3.417], [3.418, 8.461, 3.133], [0.66, 8.156, 10.8], [3.363, 2.07, 1.897], [1.351, 10.018, 6.158]]}}, "run_times": ["melt and quench on the learned potential PET-MAD-S 1.6 (with VASP's single points, to correct its pressure), 6 runs (98 to 101 atoms): 1,580 to 3,876 s each on 16 vCPUs (AMD EPYC, Intel Xeon).", "r²SCAN+rVV10 relaxation in VASP, 6 runs (98 to 101 atoms): 1,127 to 14,041 s each on 16 vCPUs (AMD EPYC).", "r²SCAN response to a field in VASP, 4 runs (98 to 101 atoms): 1,077 to 1,675 s each on 16 vCPUs (AMD EPYC, Intel Xeon).", "r²SCAN+rVV10 force constants in VASP, 4 runs (98 to 101 atoms): 1,762 to 1,874 s each on 16 vCPUs (AMD EPYC, Intel Xeon).", "r²SCAN+rVV10 elastic constants in VASP, 6 runs (98 to 101 atoms): 2,148 to 3,139 s each on 16 vCPUs (AMD EPYC, Intel Xeon).", "HSE06 levels in VASP, 4 runs (98 to 101 atoms): 99 to 490 s each on 16 vCPUs (AMD EPYC).", "r²SCAN optical spectrum in VASP, 4 runs (98 to 101 atoms): 1,003 to 2,238 s each on 16 vCPUs (AMD EPYC, Intel Xeon)."]}